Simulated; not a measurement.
{"formula": "Ca4Au3In", "space_group": "Pmm2", "property": "Mössbauer parameters", "of": {"nucleus": "197Au"}, "method": {"name": "r²SCAN", "program": "dft", "known_error": "Those of linear gold(I) were 11 to 38% too small, and those of square-planar gold(III) up to 1.9 mm/s off, most of all where the measured one is near zero."}, "notes": ["Spin–orbit coupling is left out, which can move the gradients at and beside Au and In. In our tests it moved some heavy elements' by next to nothing, and Bi's in Bi₂Se₃ by over half.", "Where the asymmetry is near 1, the signs and Vzz's axis say little.", "The line was fitted to shifts from −1.47 to +2.45 mm/s, so one outside that range may be further off."], "structure": {"cell": {"a": 4.035, "b": 4.625, "c": 11.328}, "sites": [["Ca", "1a", 0, 0, 0], ["Ca", "1b", 0, 0.5, 0.3024], ["Ca", "1c", 0.5, 0, 0.5096], ["Ca", "1d", 0.5, 0.5, 0.7809], ["Au", "1a", 0, 0, 0.7259], ["Au", "1b", 0, 0.5, 0.571], ["Au", "1c", 0.5, 0, 0.2291], ["In", "1d", 0.5, 0.5, 0.0764]], "relaxed_in": "r²SCAN", "starting_structure": "a guess, made by putting other elements into a known structure and scaling its cell"}, "values": {"sites": {"Au1": {"isomer_shift_mm_per_s": null, "quadrupole_splitting_mm_per_s": 1.54, "Vzz_1e21_V_per_m2": 13.6, "asymmetry": 0.65, "Vzz_axis": "along a"}, "Au2": {"isomer_shift_mm_per_s": null, "quadrupole_splitting_mm_per_s": 1.38, "Vzz_1e21_V_per_m2": 11.7, "asymmetry": 0.83, "Vzz_axis": "along a"}, "Au3": {"isomer_shift_mm_per_s": null, "quadrupole_splitting_mm_per_s": 2.56, "Vzz_1e21_V_per_m2": 24.0, "asymmetry": 0.19, "Vzz_axis": "along a"}}}, "ground_state": {"method": "r²SCAN", "program": "dft", "energy_above_hull_meV_per_atom": 41, "magnetic_order": "none"}, "notes_on_the_results": {"notes": ["The parameters are for atoms at rest. Velocities are for the γ ray of 77.3 keV. The splitting has the sign of eQVzz, for the ground level's tabulated quadrupole moment Q of +547 mb (Stone, IAEA, INDC(NDS)-0833, 2021). A site's number counts its element's sites in the structure's order.", "At Au1 the isomer shift comes out as +6.47 mm/s.", "At Au2 the isomer shift comes out as +6.60 mm/s.", "At Au3 the isomer shift comes out as +5.51 mm/s.", "By Löwdin's projections in the DFT code, Au1's d orbitals hold 9.72 electrons, and dxy + dx²−y² − (dxz + dyz)/2 − dz² is −0.01, with z along the axis of Vzz; Au2's d orbitals hold 9.72 electrons, and dxy + dx²−y² − (dxz + dyz)/2 − dz² is −0.01, with z along the axis of Vzz; Au3's d orbitals hold 9.68 electrons, and dxy + dx²−y² − (dxz + dyz)/2 − dz² is −0.04, with z along the axis of Vzz. These counts move charge from anions to cations, so they compare only between sites with like neighbours, and to about 0.03 electron. A positive imbalance makes Vzz more positive, but uneven p orbitals, which aren't counted, often outweigh it.", "The isomer shift is against a source in Pt, from the density at the nucleus by a straight line that is fitted to the measured shifts of 12 sites. It misses those by nearly a fifth of their range, so the shift isn't given as a value."]}, "run_times": {"this_property": ["r²SCAN single point with electric field gradients (8 atoms, 1,800 k-points): 6.3 min on 4 vCPUs (Intel Xeon).", "r²SCAN single point with electric field gradients on a coarser k-mesh as a check (8 atoms, 880 k-points): 2.2 min on 4 vCPUs (Intel Xeon).", "r²SCAN single point (8 atoms, 432 k-points): 63 s on 4 vCPUs (Intel Xeon).", "Together these used 38 vCPU-minutes."]}}